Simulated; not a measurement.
{"formula": "BiAsSe3", "space_group": "P2_1/m", "property": "orbital make-up of the electronic states", "method": {"name": "r²SCAN+rVV10, with Löwdin's projections of the states", "program": "our DFT code", "known_error": "In our tests on 61 crystals, our DFT code and VASP agreed within 0.05 eV on a centre and 1 point on a share nine times in ten, but another choice of orbitals often changes a share by 10 to 60% of itself, and typically moves a centre by 0.1 eV, or by 0.3 for an early metal's d and 0.7 for a metal's p."}, "notes": ["Our DFT code projects the states on free atoms' orbitals, made orthogonal by Löwdin's method, and our own script averages over energy, so counts and shares are approximate.", "A shell's centre is the mean energy of the middle 80% of its filled states, over all its element's atoms, and its marks are the means around their 10% and 90% points. Its count includes its share of the bonds, so a formally empty shell has one too.", "Energies are from the valence-band top, and states are counted down to −17 eV. A shell may have gaps between its marks, so its centre is a mean and needn't be a level. Weight in a distant band can pull a mark far out, and the centre too.", "The shares of the highest filled and the lowest empty state are means over any states that are degenerate with them. Those within 0.3 eV can differ, since a flatter band nearby can outweigh that state.", "The rest of the states lies in shells that aren't named, such as most elements' outer s, or in no orbital, as between the atoms.", "These states are calculated without spin–orbit coupling, which would split Bi 6p and Se 4p.", "The remaining notes are on the crystal's structure and ground state.", "Without spin–orbit coupling, the gap in r²SCAN+rVV10 of a compound of Pb, Bi or Po can be far wider than the real one, as it is in PbTe and Bi₂Te₃.", "With spin–orbit coupling a gap in r²SCAN+rVV10 is usually too narrow, so it needn't be nearer the real one than the gap without."], "structure": {"cell": {"a": 7.271, "b": 4.131, "c": 10.79, "beta": 108.06}, "sites": [["Bi", "2e", 0.2299, 0.25, 0.4986], ["As", "2e", 0.6315, 0.25, 0.14], ["Se", "2e", 0.0034, 0.25, 0.666], ["Se", "2e", 0.3005, 0.25, 0.0021], ["Se", "2e", 0.5091, 0.25, 0.3353]], "relaxed_in": "r²SCAN+rVV10", "starting_structure": "a calculated one from the Alexandria database"}, "values": {"filled_shells": {"Bi 6s": {"electrons_per_atom": 2.0, "centre_eV": -10.37, "lower_mark_eV": -13.7, "upper_mark_eV": -3.7}, "Bi 6p": {"electrons_per_atom": 2.3, "centre_eV": null, "lower_mark_eV": null, "upper_mark_eV": -2.0}, "As 4s": {"electrons_per_atom": 1.9, "centre_eV": -10.53, "lower_mark_eV": -14.9, "upper_mark_eV": -2.8}, "As 4p": {"electrons_per_atom": 2.7, "centre_eV": null, "lower_mark_eV": null, "upper_mark_eV": -2.0}, "Se 4p": {"electrons_per_atom": 4.4, "centre_eV": -2.54, "lower_mark_eV": -5.9, "upper_mark_eV": -0.7}}, "shares_within_0.3_eV_of_the_valence_band_top_percent": {"Se 4p": 81, "Bi 6s": 7, "As 4s": 4, "As 4p": 4, "Bi 6p": 1, "the rest": 2}, "shares_within_0.3_eV_of_the_conduction_band_bottom_percent": {"As 4p": 53, "Se 4p": 33, "Bi 6p": 9, "the rest": 5}, "shares_of_the_highest_filled_state_percent": {"Se 4p": 80, "Bi 6s": 7, "As 4s": 5, "As 4p": 4, "Bi 6p": 2, "the rest": 2}, "shares_of_the_lowest_empty_state_percent": {"As 4p": 44, "Bi 6p": 26, "Se 4p": 12, "Bi 6s": 2, "the rest": 16}}, "ground_state": {"method": "r²SCAN+rVV10", "program": "our DFT code", "energy_above_hull_meV_per_atom": 133, "magnetic_order": "none"}, "notes_on_the_results": {"notes": ["Part of Bi 6p lies far down, among the s bands, which pull its lower mark down to −11.2 eV, and can pull its centre too, which comes out at −4.02 eV, so neither is given as a value.", "Part of As 4p lies far down, among the s bands, which pull its lower mark down to −10.7 eV, and can pull its centre too, which comes out at −4.34 eV, so neither is given as a value."]}, "run_times": {"this_property": ["Our DFT code, r²SCAN+rVV10 single point with density of states (10 atoms, 105 k-points, 672-point k-mesh for the density of states): 35 s on 16 vCPUs (AMD EPYC)."]}}